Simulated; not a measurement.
{"formula": "Zr4CoSi", "space_group": "P4/mcc", "property": "magnetic moments under pressure", "method": {"name": "r²SCAN, from cells of slightly less and more volume with the shape and atoms relaxed, at 0 K", "program": "dft", "known_error": "In our tests of r²SCAN on three strongly magnetic metals, the net moment's fall with pressure was within 12% of the measured one in two of them, but three times too small in YFe₂, and in 29 crystals whose d ln m/d ln V was 1 or more, another meta-GGA found no magnetic order in half, and typically differed by a factor of two in the rest."}, "notes": ["The remaining notes are on the crystal's structure and ground state.", "r²SCAN puts the magnetic metals Cr, Fe and Co too low in energy beside many of their compounds, so one that has been made can seem unstable, most of all where that element is among its competing phases.", "r²SCAN can give a metal moments that are too large, or that the real one lacks, and can choose the wrong order."], "caution": "Some of these results are doubtful; see the notes after them.", "structure": {"cell": {"a": 6.517, "c": 5.36}, "sites": [["Zr", "8m", 0.1558, 0.3297, 0], ["Co", "2a", 0, 0, 0.25], ["Si", "2c", 0.5, 0.5, 0.25]], "relaxed_in": "r²SCAN", "starting_structure": "a calculated one from the Alexandria database"}, "values": {"log_moment_slope_with_log_volume": 2.59, "hydrostatic_bulk_modulus_GPa": 124}, "ground_state": {"method": "r²SCAN", "program": "dft", "energy_above_hull_meV_per_atom": 79, "magnetic_order": "ferrimagnetic", "kind_of_order_is_decided_in_this_method": false}, "notes_on_the_results": {"notes": ["With 2% less and more volume (steps of 0.02 in ln V), and the shape and atoms relaxed, in the same magnetic order, the pressure changes by +2.56 and −2.38 GPa, which is a bulk modulus of 124 GPa. Each 1% of volume changes a by 0.29% and c by 0.41%.", "The integral of the spin density's size, which is 0.27 μB per atom, changes by −5.14% when squeezed and by +5.22% when stretched, so d ln m/d ln V is 2.59. The net moment changes by +0.020 and −0.021 μB per formula unit.", "Its elastic constants didn't settle whether the structure is mechanically stable, and these results are for it with its symmetry kept.", "The remaining notes are on the crystal's structure and ground state.", "The magnetic order is undecided, since the lowest states are too close to rank with confidence."]}, "run_times": {"this_property": ["r²SCAN relaxation in a fixed cell, 5 runs (12 atoms, 384 k-points, spin-polarised): from 14 s (1 step) to 54 s (2 steps) on 16 vCPUs, summing to 2.4 min."]}}